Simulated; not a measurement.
{"formula": "BaFe2Nb2O9", "space_group": "Fmm2", "property": "Bader charges", "method": {"name": "r²SCAN+U (U = 2.5 eV on Fe), with Bader's analysis of the density", "program": "our DFT code", "known_error": "In our tests on over 100 crystals, our DFT code's and VASP's mean charges of an element differed by 0.01 e in the median, and by about 0.3 e at most, in perchlorates, where our DFT code's match a calculation with all the electrons."}, "notes": ["Sites are numbered by element in the order of the structure's list, and are given only where an element's atoms differ by 0.05 e or more.", "A Bader charge is not an oxidation state: in a salt it's usually smaller, and in an alloy it also counts how the atoms share the space.", "Our own script averages the atoms' charges, and gives any maximum of the density on a bond between two like atoms of a non-metal or metalloid to those atoms.", "The remaining notes are on the crystal's structure and ground state.", "In our tests on oxides, the gap in r²SCAN with a U missed measured ones by 0.5 eV on average, and was about as often too wide as too narrow.", "r²SCAN+U can choose the wrong magnetic order, or give one to a crystal that really has none."], "values": {"mean_charges_e": {"Ba": 1.58, "Fe": 1.88, "Nb": 2.9, "O": -1.24}, "charges_of_unlike_sites_e": {"O1": -1.35, "O2": -1.31, "O3": -1.13, "O4": -1.23}, "mean_basin_volumes_Å3": {"Ba": 19.6, "Fe": 9.5, "Nb": 9.0, "O": 15.2}}, "structure": {"cell": {"a": 5.538, "b": 26.069, "c": 5.547}, "sites": [["Ba", "4a", 0, 0, 0], ["Fe", "8c", 0, 0.2254, 0.494], ["Nb", "8c", 0, 0.084, 0.5062], ["O", "4a", 0, 0, 0.497], ["O", "8b", 0.25, 0.25, 0.244], ["O", "8c", 0, 0.1566, 0.4954], ["O", "16e", 0.2488, 0.0764, 0.2439]], "relaxed_in": "r²SCAN+U (U = 2.5 eV on Fe)", "starting_structure": "a calculated one from the Alexandria database"}, "ground_state": {"method": "r²SCAN+U", "program": "our DFT code", "energy_above_hull_meV_per_atom": 107, "magnetic_order": "antiferromagnetic"}, "notes_on_the_results": {"notes": ["The basins leave out 3% of the cell, where the density is under 0.001 electrons per bohr³.", "The remaining notes are on the crystal's structure and ground state.", "The crystal's structure is within 0.1 Å of space group I4/mmm."]}, "run_times": {"this_property": ["Our DFT code, r²SCAN+U single point with Bader charges (28 atoms, 100 k-points, spin-polarised): 71 s on 16 vCPUs (AMD EPYC)."]}}